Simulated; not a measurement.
{"formula": "K5AuO2I2", "space_group": "Pbam", "property": "effective masses", "method": {"name": "r²SCAN+rVV10 without spin–orbit coupling or phonons, as the bare bands' conductivity masses, averaged over each edge's carriers at 300 K", "program": "The DFT code and BoltzTraP2 26.3.1", "known_error": "We have no test on bands as narrow as its holes', whose masses depend strongly on the functional, and whose real carriers often hop as small polarons, while in our tests the electrons' masses of 12 semiconductors were 8% off HSE06's."}, "notes": ["A carrier's mass is the harmonic mean over directions.", "The distance to the next band is the least at one k-point, among the states within 0.1 eV of the edge.", "Spin–orbit coupling on its heavy atoms can change the masses markedly.", "Coordinates of k are in the reciprocal axes of the conventional cell.", "The remaining notes are on the crystal's structure and ground state.", "In our tests on compounds of Rh, Ir, Pd, Pt or Au with oxygen or a halogen, the gap in r²SCAN+rVV10 was typically 30 to 50% narrower than HSE06's, which may itself be too wide."], "caution": "Some of these results are doubtful; see the notes after them.", "structure": {"cell": {"a": 7.131, "b": 13.928, "c": 5.459}, "sites": [["K", "2a", 0, 0, 0], ["K", "4g", 0.0966, 0.2608, 0], ["K", "4h", 0.1684, 0.6008, 0.5], ["Au", "2c", 0, 0.5, 0], ["O", "4g", 0.1837, 0.6108, 0], ["I", "4h", 0.1537, 0.8551, 0.5]], "relaxed_in": "r²SCAN+rVV10", "starting_structure": "a measured one from the Crystallography Open Database"}, "values": {"electron_mass_mₑ": 0.78, "electron_masses_by_direction_mₑ": {"along c": 0.45, "along b": 0.87, "along a": 2.1}, "electron_density_of_states_mass_mₑ": 1.1, "effective_density_of_conduction_states_at_300_K_per_cm3": 2.7e+19, "conduction_bottom_at": "Γ", "distance_to_the_next_conduction_band_eV": 0.15, "hole_mass_mₑ": 7.2, "hole_masses_by_direction_mₑ": {"along a": 3.5, "along c": 12, "along b": 22}, "hole_density_of_states_mass_mₑ": 15, "effective_density_of_valence_states_at_300_K_per_cm3": 1.4e+21, "valence_top_at": "near k = (0.44, 0, 0.04)", "distance_to_the_next_valence_band_eV": 0.0}, "ground_state": {"method": "r²SCAN+rVV10", "program": "dft", "energy_above_hull_meV_per_atom": 0, "magnetic_order": "none"}, "notes_on_the_results": {"notes": ["HSE06 puts the valence top at Γ, so the holes' masses may differ from these."]}, "run_times": {"this_property": ["r²SCAN+rVV10 single point with band energies, 6 runs (20 atoms, 24 k-points): from 12 s (bands at 30 k-points) to 48 s (bands at 320 k-points) on 16 vCPUs (AMD EPYC), summing to 2.8 min.", "r²SCAN+rVV10 single point with band energies (20 atoms, 24 k-points, bands at 1 k-point): 22 s on 4 vCPUs (AMD EPYC).", "BoltzTraP2, band interpolation and Boltzmann transport (20 atoms, 6 bands, 458 irreducible k-points): 7 s on 4 vCPUs (Intel Xeon).", "Together these used 46 vCPU-minutes."]}}